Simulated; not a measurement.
{"series": "Competing phases: rutile TiO₂ with 2 Al for Ti in 8 formula units, made neutral, in the lowest arrangement found, stress-free", "what_changes": "what makes it neutral", "about": "These values are gathered from the members' own records, and the series may have further members that aren't given here. A pair of members is compared in the methods that have both. The methods disagree on it if two put it in opposite orders, each by more than any stated margin, and it's otherwise too close to tell if one is within that margin. Signs are counted likewise. A percentage is null where the mean size is within the margin. Agreement between methods doesn't show that they're right.", "quantities": [{"quantity": "the anatase phase's energy over the rutile one's, in meV per formula unit"}, {"quantity": "the α-PbO₂-type phase's energy over the rutile one's, in meV per formula unit", "methods_and_checks": ["DFT in VASP at 0 K, in small ordered cells, from structures that the learned potential PET-MAD proposed. Each functional has its own relaxations, but for HSE06, which is on the r²SCAN+rVV10 structures. Of the checks against measurements that bear on such cells, r²SCAN+rVV10 passed none and missed 1, as the members' records say. A doped cell is one arrangement in one shape of cell, either of which can decide the sign of a change. Every method here puts undoped anatase, brookite and α-PbO₂-type TiO₂ below rutile, though all three are measured to lie above it."], "members": [{"member": "1 Mo for Ti", "note": "As the cell repeats, its added Al and Mo atoms form an endless network of sites under 4.7 Å apart, with the arrangement that is lowest in r²SCAN+rVV10. As the cell repeats, its added Al and Mo atoms form endless rows of sites under 4.7 Å apart, with the arrangement that is lowest in PBEsol and the LDA. The rutile cell ends in another form in r²SCAN+rVV10 than in PBEsol and the LDA, so their values are for different structures, in which some distances differ by about 1.7 Å or more, even at one volume.", "PBEsol": -43.4, "HSE06": -28.5}, {"member": "1 O vacancy", "note": "As the cell repeats, its added Al atoms form endless sheets of sites under 4.7 Å apart. ", "PBEsol": 17.4, "HSE06": 28.0}, {"member": "2 Cl for O", "note": "The α-PbO₂-type cell ends in another form in PBEsol than in r²SCAN+rVV10 and the LDA, so their values are for different structures, in which some distances differ by about 1.8 Å or more, even at one volume. The α-PbO₂-type cell is partly rebuilt, since in r²SCAN+rVV10 and the LDA its framework has 2 bonds that the ideal phase lacks. The α-PbO₂-type cell is partly rebuilt, since in PBEsol its framework has 6 bonds that the ideal phase lacks. HSE06's energy for the α-PbO₂-type cell isn't for the form that r²SCAN+rVV10 kept, but for another of that functional's relaxed forms, which HSE06 puts 84 meV per formula unit lower. ", "PBEsol": -5.3, "HSE06": -41.1}, {"member": "2 F for O", "PBEsol": 14.2, "HSE06": 33.6}, {"member": "2 Sb for Ti", "note": "As the cell repeats, its added Al and Sb atoms form an endless network of sites under 4.7 Å apart.", "PBEsol": 37.8, "HSE06": 57.2}, {"member": "2 Ta for Ti", "note": "As the cell repeats, its added Al and Ta atoms form an endless network of sites under 4.7 Å apart.", "PBEsol": -55.5, "HSE06": -37.6}], "agreement": {"margin": 1.5, "all methods": {"on_each_member's_sign": {"agree": 5, "disagree": 0, "too_close_to_tell": 1}, "on_each_pair's_order": {"agree": 12, "disagree": 3}}}}, {"quantity": "the brookite phase's energy over the rutile one's, in meV per formula unit", "methods_and_checks": ["DFT in VASP at 0 K, in small ordered cells, from structures that the learned potential PET-MAD proposed. Each functional has its own relaxations, but for HSE06, which is on the r²SCAN+rVV10 structures. Of the checks against measurements that bear on such cells, r²SCAN+rVV10 passed none and missed 1, as the members' records say. A doped cell is one arrangement in one shape of cell, either of which can decide the sign of a change. Every method here puts undoped anatase, brookite and α-PbO₂-type TiO₂ below rutile, though all three are measured to lie above it."], "members": [{"member": "1 O vacancy", "note": "As the cell repeats, its added Al atoms form endless sheets of sites under 4.7 Å apart. ", "PBEsol": -44.0, "HSE06": -47.3}, {"member": "2 Cl for O", "PBEsol": -51.0, "HSE06": -56.1}, {"member": "2 F for O", "PBEsol": -16.0, "HSE06": -15.1}, {"member": "2 Sb for Ti", "note": "As the cell repeats, its added Al and Sb atoms form an endless network of sites under 4.7 Å apart.", "PBEsol": 69.3, "HSE06": 69.8}, {"member": "2 Ta for Ti", "note": "As the cell repeats, its added Al and Ta atoms form an endless network of sites under 4.7 Å apart.", "PBEsol": -41.1, "HSE06": -41.1}]}]}